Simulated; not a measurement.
{"formula": "Ba4PtTi2O10", "space_group": "Cmce", "property": "orbital make-up of the electronic states", "method": {"name": "r²SCAN, with Löwdin's projections of the states", "program": "our DFT code", "known_error": "In our tests on 61 crystals, our DFT code and VASP agreed within 0.05 eV on a centre and 1 point on a share nine times in ten, but another choice of orbitals often changes a share by 10 to 60% of itself, and typically moves a centre by 0.1 eV, or by 0.3 for an early metal's d and 0.7 for a metal's p."}, "notes": ["Our DFT code projects the states on free atoms' orbitals, made orthogonal by Löwdin's method, and our own script averages over energy, so counts and shares are approximate.", "A shell's centre is the mean energy of the middle 80% of its filled states, over all its element's atoms, and its marks are the means around their 10% and 90% points. Its count includes its share of the bonds, so a formally empty shell has one too.", "What a shell has below the lowest energy that is counted, as in the 2s bands of N, O and F, is left out, so its count can be short.", "Energies are from the valence-band top, and states are counted down to −12 eV, or −17 for Ba 5p. A shell may have gaps between its marks, so its centre is a mean and needn't be a level. Weight in a distant band can pull a mark far out, and the centre too.", "The shares of the highest filled and the lowest empty state are means over any states that are degenerate with them. Those within 0.3 eV can differ, since a flatter band nearby can outweigh that state.", "The rest of the states lies in shells that aren't named, such as most elements' outer s, or in no orbital, as between the atoms. Most metals' empty p shells aren't projected on, so their neighbours' counts and shares take in part of that weight.", "The empty d shell of Ba is projected on for the shares, and not for the counts.", "The d shell of Ba is wide enough to take in part of the neighbours' states, so its weight in the filled states can be too high.", "These states are calculated without spin–orbit coupling, which would split Ba 5p and Pt 5d.", "The remaining notes are on the crystal's structure and ground state.", "In our tests on compounds of Rh, Ir, Pd, Pt or Au with oxygen or a halogen, the gap in r²SCAN was typically 30 to 50% narrower than HSE06's, which may itself be too wide.", "With spin–orbit coupling a gap in r²SCAN is usually too narrow, so it needn't be nearer the real one than the gap without."], "caution": "The crystal's structure or ground state is in some doubt; see the notes after the results.", "values": {"filled_shells": {"Ba 5p": {"electrons_per_atom": 5.9, "centre_eV": -11.3, "lower_mark_eV": -11.6, "upper_mark_eV": -10.2}, "Pt 5d": {"electrons_per_atom": 7.6, "centre_eV": -3.73, "lower_mark_eV": -5.7, "upper_mark_eV": -0.2}, "Ti 3d": {"electrons_per_atom": 2.0, "centre_eV": -3.47, "lower_mark_eV": -4.9, "upper_mark_eV": -2.0}, "O 2p": {"electrons_per_atom": 5.1, "centre_eV": -2.61, "lower_mark_eV": -4.9, "upper_mark_eV": -0.9}}, "shares_within_0.3_eV_of_the_valence_band_top_percent": {"O 2p": 57, "Pt 5d": 35, "Ba 5d": 3, "Ti 3d": 2, "the rest": 3}, "shares_within_0.3_eV_of_the_conduction_band_bottom_percent": {"Ti 3d": 77, "O 2p": 10, "Pt 5d": 6, "Ba 5d": 4, "the rest": 2}, "shares_of_the_highest_filled_state_percent": {"O 2p": 64, "Pt 5d": 30, "Ba 5d": 3, "Ti 3d": 1, "the rest": 3}, "shares_of_the_lowest_empty_state_percent": {"Ti 3d": 71, "O 2p": 11, "Pt 5d": 10, "Ba 5d": 7, "the rest": 2}}, "structure": {"cell": {"a": 5.786, "b": 13.403, "c": 13.134}, "sites": [["Ba", "8f", 0, 0.0306, 0.3593], ["Ba", "8f", 0, 0.2346, 0.1049], ["Pt", "4a", 0, 0, 0], ["Ti", "8f", 0, 0.1368, 0.8444], ["O", "8e", 0.25, 0.3767, 0.25], ["O", "8f", 0, 0.0352, 0.151], ["O", "8f", 0, 0.2302, 0.351], ["O", "16g", 0.2251, 0.1095, 0.9615]], "relaxed_in": "r²SCAN", "starting_structure": "a calculated one from the Materials Project"}, "ground_state": {"method": "r²SCAN", "program": "our DFT code", "energy_above_hull_meV_per_atom": 0, "magnetic_order": "none"}, "notes_on_the_results": {"notes": ["The highest energy at which Ba 5p holds most of the states is −10.86 eV, and the next band begins 4.90 eV above that.", "The remaining notes are on the crystal's structure and ground state.", "The ground state's band edges weren't searched for again with spin–orbit coupling, so its gap with that may be too wide."]}, "run_times": {"this_property": ["Our DFT code, r²SCAN single point with density of states, 2 runs (34 atoms, 75 k-points, 605-point k-mesh for the density of states): 76 to 86 s each on 16 vCPUs (AMD EPYC).", "Of these, the runs added for the analysis of the shells (methods run: r²SCAN) used 23 vCPU-minutes.", "Of these, the runs added for the analysis of the band edges (methods run: r²SCAN) used 20 vCPU-minutes.", "A calculation may also rest on runs that weren't added for it."]}}